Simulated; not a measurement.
{"formula": "CaSiO3", "space_group": "C2/c", "property": "point defect", "of": {"defect": "interstitial H"}, "method": {"name": "r²SCAN supercell at one k-point, searched from several starting structures in PBEsol, corrected for its size, and set against HSE06's band edges", "program": "VASP 6.6.1, with our DFT code for the band edges and the permittivity, and pydefect 0.10.1 for the correction", "known_error": "Hydrogen's levels were 0.07 eV from measured ones on average in eight semiconductors, though in wide gaps it came out deep where a shallow state is also seen; formation energies were 0.5 eV off for Schottky and Frenkel pairs, nearly all in halides, and a like calculation of neutral oxygen vacancies was 0.8 eV off."}, "notes": ["Charges from +1 to −1 were calculated, in a supercell of 180 atoms whose images lie 11.8 Å apart. There, at one mean-value k-point, away from Γ, VASP relaxed eleven defect structures with PBEsol, and then, with r²SCAN, the best at each charge that the defect held. A relaxation stops, often at its first step in the second functional, once it is predicted to gain under 4 meV more in the first or 8 meV in the second, and that gain is counted. One that runs out of steps may have up to 50 meV left. The size correction (after Kumagai and Oba) uses a static permittivity of 7.6 to 10.1 by axis.", "Only its likeliest places were calculated, so a lower one may have been missed. Only the nearest neighbours are listed, so longer bonds may be left out. HSE06 often makes so wide a gap too narrow, by a few tenths of an eV or, in the widest, by over 2 eV, so levels may lie further from one edge or both than is given, and one just inside the true gap may be missed. The edges' error also passes into the formation energies of charged states, and of those with a shallow or localised carrier.", "The remaining notes are on the crystal's structure and ground state.", "A real form can lie above another if it is made at high pressure or temperature. DFT can also misrank two forms, as r²SCAN puts rutile above anatase, and hcp Co above bcc.", "The gap in r²SCAN is typically 20 to 30% too narrow, by our tests."], "caution": "The crystal's structure or ground state is in some doubt; see the notes after the results.", "values": {"host_band_gap_eV": 6.54, "stable_charges": [1, -1], "transition_levels": [{"charges": "+1/-1", "above_valence_band_eV": 4.22, "below_conduction_band_eV": 2.31}], "formation_energy_with_fermi_level_at_valence_band_top_eV": {"+1": -2.19, "0": 2.99, "-1": 6.26}, "formation_energy_with_fermi_level_in_mid_gap_eV": 1.08, "growth_for_these_energies": {"favours_the_defect": "most", "chemical_potentials_from_elements_at_0_K_eV": {"H": -0.71}, "in_equilibrium_with": ["H₂ gas at 1000 K and 1 bar"]}}, "structure": {"cell": {"a": 6.826, "b": 11.846, "c": 19.59, "beta": 90.65}, "sites": [["Ca", "4a", 0, 0, 0], ["Ca", "4e", 0, 0.0045, 0.25], ["Ca", "4e", 0, 0.3288, 0.25], ["Ca", "4e", 0, 0.6578, 0.25], ["Ca", "8f", 0.0111, 0.3355, 0.5004], ["Si", "8f", 0.0933, 0.1703, 0.6279], ["Si", "8f", 0.2016, 0.2027, 0.1222], ["Si", "8f", 0.2066, 0.4615, 0.1249], ["O", "8f", 0.0517, 0.0574, 0.8739], ["O", "8f", 0.0561, 0.2815, 0.8748], ["O", "8f", 0.1096, 0.3327, 0.1237], ["O", "8f", 0.1452, 0.1491, 0.1936], ["O", "8f", 0.1523, 0.1546, 0.0479], ["O", "8f", 0.1547, 0.4876, 0.6974], ["O", "8f", 0.1581, 0.4849, 0.5524], ["O", "8f", 0.1911, 0.1721, 0.7022], ["O", "8f", 0.2009, 0.1703, 0.5565]], "relaxed_in": "r²SCAN", "starting_structure": "a measured one from the Crystallography Open Database"}, "ground_state": {"method": "r²SCAN", "program": "our DFT code", "energy_above_hull_meV_per_atom": 17, "magnetic_order": "none"}, "notes_on_the_results": {"notes": ["Aligned by the mean electrostatic potential, HSE06's valence-band top lies 0.79 eV below r²SCAN's, and its conduction-band bottom 0.30 eV above r²SCAN's, whose gap is 5.45 eV with the supercell's settings. Unless it is said below, a deep level stays put while those edges move, so its depth changes by that edge's shift.", "The level (+1/−1) takes more than one electron at once (negative U), and there the charge 0 lies 0.95 eV higher.", "At a charge of +1, it has 1 O at 1.03 Å. At a charge of −1, it has 1 Si at 1.57 Å.", "H₂ is taken as no richer than at 1000 K and 1 bar, and all else is at 0 K. Steam and hydrogen's other gaseous compounds are counted only as solids at 0 K, so in a crystal that hydrogen reduces easily the true formation energy is higher. With the Fermi level less than 2.19 eV above the valence-band top, or less than 0.28 eV below the conduction-band bottom, its energy is below zero, so it would form until it had pushed the Fermi level back.", "The remaining notes are on the crystal's structure and ground state.", "The crystal lies 17 meV per atom above another structure of this formula, a measured one (COD 9005777) in space group P-1."]}, "run_times": {"this_property": ["Our DFT code, r²SCAN single point (60 atoms, 12 k-points): 9 s on 16 vCPUs (AMD EPYC).", "Our DFT code, HSE06 single point (60 atoms, 9 k-points): 1.7 min on 32 vCPUs (AMD EPYC).", "Our DFT code, r²SCAN single point with band energies (60 atoms, 30 k-points, bands at 4 k-points): 29 s on 16 vCPUs (AMD EPYC).", "Our DFT code, r²SCAN DFPT Γ-point phonons, permittivity and Born charges with their ground state (60 atoms, 12 k-points, further k-points of its own for the field's response): 4.5 min on 16 vCPUs (AMD EPYC).", "pydefect, finite-size charge corrections, 11 runs: 2 to 4 s each on 4 vCPUs (AMD EPYC), summing to 32 s.", "Its runs, timed or not, include those on the perfect crystal, and any on an element, but not those behind its hull of competing phases."]}}